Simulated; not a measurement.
{"formula": "Na2CuFeO4", "space_group": "P2/m", "property": "relaxed structure and formation energy", "method": {"name": "r²SCAN+U (U = 2.5 eV on Fe)", "program": "dft", "known_error": "On oxides and halides with a U in our tests, it missed measured formation enthalpies by 0.03 eV per atom and volumes by 1% on average. Its competing phases and elements may have used any of our builds. Put on one zero, their energies agreed within 0.13 meV per atom in nine of ten, but about one magnetic run in fifty ended in another state."}, "notes": ["A learned potential took the relaxation's first steps, and DFT finished it. No distortion of lower symmetry was looked for, except any that an order of spins or orbitals brings, so the crystal may be unstable against one.", "The hull is built from a list of measured and predicted phases of these elements, in the same method. Most of those were relaxed by a learned potential and then loosely by DFT, which in a few left the potential's cell as it was.", "The energies of the metals with a U, and of O₂, F₂ and Cl₂, each have a shift that is fitted to measured formation enthalpies.", "A label such as Na1 counts that element's sites, in the structure's order.", "The formation energy is relative to bcc Na, fcc Cu, Fe's fitted energy and O₂'s fitted energy.", "Our list of phases has no other structure of this formula, so none was compared.", "r²SCAN binds monovalent Cu in oxides too weakly against divalent Cu and the metal, by about 0.1 eV for each Cu atom in our test against measurement. So it makes Cu₂O unstable against CuO and Cu, though the real one is stable.", "Its gap is called direct or indirect in the zone of the magnetic cell, which is twice as large as the crystal's primitive cell and folds its bands.", "r²SCAN+U can choose the wrong magnetic order, or give one to a crystal that really has none."], "caution": "Some of these results are doubtful; see the notes after them.", "values": {"formation_energy_eV_per_atom": -1.484, "energy_above_hull_meV_per_atom": 30, "band_gap_eV": 0.64, "gap_is_direct": false, "least_direct_gap_eV": 0.76, "density_g_per_cm3": 4.61, "volume_Å3_per_atom": 10.34, "magnetic_order": "antiferromagnetic", "kind_of_order_is_decided_in_this_method": true, "net_moment_μB_per_formula_unit": 0.0, "dimensions_of_bonding": 3, "is_polar": false, "nearest_neighbours_Å": {"Cu–O": 2.03, "Fe–O": 2.05, "Na–O": 2.33}, "neighbours": {"Na1": "6 O (4 at 2.33 and 2 at 2.34 Å) [NaO₆ octahedron, angles 79 to 101°]", "Na2": "6 O (2 at 2.34 and 4 at 2.35 Å) [NaO₆ octahedron, angles 79 to 101°]", "Cu": "6 O (4 at 2.03 and 2 at 2.04 Å) [CuO₆ octahedron, angles 84 to 96°]", "Fe": "6 O at 2.05 Å [FeO₆ octahedron, angles 85 to 95°]", "O1": "2 Cu at 2.03 Å, 1 Fe at 2.05 Å and 3 Na (1 at 2.34 and 2 at 2.35 Å)", "O2": "1 Cu at 2.04 Å, 2 Fe at 2.05 Å and 3 Na (2 at 2.33 and 1 at 2.34 Å)"}, "shortest_distances_of_other_pairs_Å": {"Na–Na": 3.0, "Cu–Fe": 3.0, "Cu–Cu": 3.0, "Fe–Fe": 3.0, "Na–Cu": 3.16, "Na–Fe": 3.16}, "lowest_mixture_of_other_formulas": [{"formula": "NaCuO2", "space_group": "C2/m", "share_of_atoms": 0.5, "formation_energy_eV_per_atom": -1.232, "structure_is_from": "the Materials Project"}, {"formula": "NaFeO2", "space_group": "R-3m", "share_of_atoms": 0.5, "formation_energy_eV_per_atom": -1.797, "structure_is_from": "the Materials Project"}], "energy_above_that_mixture_meV_per_atom": 30}, "structure": {"cell": {"a": 5.185, "b": 3.004, "c": 5.589, "beta": 108.19}, "sites": [["Na", "1a", 0, 0, 0], ["Na", "1e", 0.5, 0.5, 0], ["Cu", "1f", 0, 0.5, 0.5], ["Fe", "1g", 0.5, 0, 0.5], ["O", "2m", 0.2312, 0, 0.7012], ["O", "2n", 0.2642, 0.5, 0.2955]], "relaxed_in": "r²SCAN+U (U = 2.5 eV on Fe)", "before_relaxation": {"source": "a calculated one, made by putting other elements into a structure from the Materials Project or the Crystallography Open Database and relaxing it with the learned potential PET-OMat", "space_group": "P2/m", "cell": {"a": 5.261, "b": 3.042, "c": 5.656, "beta": 108.19}, "sites": [["Na", "1a", 0, 0, 0], ["Na", "1e", 0.5, 0.5, 0], ["Cu", "1f", 0, 0.5, 0.5], ["Fe", "1g", 0.5, 0, 0.5], ["O", "2m", 0.2337, 0, 0.6986], ["O", "2n", 0.268, 0.5, 0.2978]]}}, "notes_on_the_results": {"notes": ["Through its 6 O, Na1 shares edges with 6 Na, 4 Cu and 2 Fe, and corners with 6 Fe. Through its 6 O, Na2 shares edges with 6 Na, 2 Cu and 4 Fe, and corners with 6 Cu. Through its 6 O, Cu shares edges with 6 Na, 2 Cu and 4 Fe, and corners with 6 Na. Through its 6 O, Fe shares edges with 6 Na, 4 Cu and 2 Fe, and corners with 6 Na.", "Occupations of the d shells' natural orbitals, out of 1 for each spin, with U = 2.5 eV on Fe: Fe, majority 1.00 × 3, 0.99 × 2 and minority 0.29, 0.28, 0.08 × 2, 0.07.", "The crystal has moments on Cu, which has no U, and in our tests on such compounds the gap in r²SCAN+U was typically a third of HSE06's."]}, "run_times": {"relaxation_and_ground_state": ["r²SCAN+U single point, 23 runs: from 7 s (8 atoms, 140 k-points, spin-polarised, light settings) to 99 s (16 atoms, 240 k-points, spin-polarised) on 4 vCPUs, summing to 7.5 min.", "r²SCAN+U single point, 3 runs (spin-polarised, light settings): from 8 s (16 atoms, 72 k-points) to 21 s (32 atoms, 40 k-points) on 16 vCPUs, summing to 39 s.", "r²SCAN+U search for the lowest filling of the orbitals, 2 runs (8 atoms, 45 k-points, spin-polarised, light settings): 6 to 71 s each on 4 vCPUs.", "r²SCAN+U relaxation, 3 runs (spin-polarised): from 16 s (8 atoms, 240 k-points, 6 steps) to 33 s (16 atoms, 120 k-points, 5 steps) on 4 vCPUs, summing to 81 s.", "r²SCAN+U single point (8 atoms, 120 k-points, spin-polarised): 32 s on 4 vCPUs (AMD EPYC 9R45).", "r²SCAN+U single point with band energies (16 atoms, 240 k-points, bands at 220 k-points, spin-polarised): 3 s on one H100 GPU.", "r²SCAN+U single point with band energies, 2 runs (16 atoms, 240 k-points, bands at 37 k-points, spin-polarised): 24 to 46 s each on 4 vCPUs.", "Together these used 58 vCPU-minutes and 3 s of an H100."]}}